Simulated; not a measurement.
{"formula": "CeCuSe2", "space_group": "P2_1/c", "property": "band gap", "method": {"name": "HSE06, without phonons or spin–orbit coupling", "program": "dft", "known_error": "We have no test on such magnets, and in our tests on 44 magnetic insulators of 3d metals HSE06 missed the measured gap by 0.7 eV on average."}, "notes": ["The remaining notes are on the crystal's structure and ground state.", "r²SCAN leaves the 4f electron of trivalent Ce at the Fermi level, which can make an insulator a metal. A partly filled 4f shell has several states in r²SCAN, and a calculation can end in one that is up to 0.1 eV per atom above the lowest.", "r²SCAN can choose the wrong magnetic order, or give one to a crystal that really has none."], "caution": "The crystal's structure or ground state is in some doubt; see the notes after the results.", "structure": {"cell": {"a": 6.808, "b": 7.519, "c": 7.197, "beta": 97.25}, "sites": [["Ce", "4e", 0.1922, 0.0497, 0.3025], ["Cu", "4e", 0.4306, 0.6574, 0.4531], ["Se", "4e", 0.0883, 0.7244, 0.4979], ["Se", "4e", 0.4082, 0.1144, 0.721]], "relaxed_in": "r²SCAN", "starting_structure": "a measured one from the Crystallography Open Database"}, "values": {"band_gap_eV": 1.66, "gap_type": "direct", "valence_top_at": "Γ", "conduction_bottom_at": "Γ", "least_direct_gap_eV": 1.66}, "ground_state": {"method": "r²SCAN", "program": "dft", "energy_above_hull_meV_per_atom": 0, "band_gap_eV": 0.63, "magnetic_order": "ferromagnetic", "kind_of_order_is_decided_in_this_method": false}, "notes_on_the_results": {"notes": ["Both edges belong to the majority spin.", "The remaining notes are on the crystal's structure and ground state.", "The magnetic order is undecided, since the lowest states are too close to rank with confidence.", "The gap depends on the order: in r²SCAN and on the same k-points, another state, with opposed spins and no net moment, has a gap that is 0.12 eV wider."]}, "run_times": {"this_property": ["HSE06 single point with band energies (16 atoms, 3×3×3 k-mesh, bands at 8 k-points, spin-polarised): 42 min on 16 vCPUs (AMD EPYC)."]}}